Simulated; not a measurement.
{"formula": "Ca5MgGa4", "space_group": "P4/mmm", "property": "optical response and colour of a metal", "method": {"name": "r²SCAN", "program": "dft", "known_error": "In our tests on 21 metals, its reflectance near 633 nm missed the measured one by 4 percentage points in the median, but by 19 to 28 in copper, TiN and AuAl₂, and in an earlier test by 38 in VN."}, "notes": ["The spectrum is that of independent particles, without local fields or spin–orbit coupling. The free electrons' damping isn't calculated, but taken as 0.1 eV. The transitions between bands are smeared by 0.1 eV, and their lifetimes, which would smooth peaks and dips, are left out.", "A reflectance is a flat surface's at normal incidence, and the colour is that of its mirror reflection in daylight. They and ε are means over polarisations. The film is free-standing and has that mean ε, and the sunlight is AM1.5G. The sphere is far smaller than the wavelength, and a value for a range is a mean over photon energy.", "The lowest plasmon is taken as the first energy at which ε₁ rises through zero with an ε₂ under 2, or under 5 if that zero is sharp. The strongest peak of energy loss can lie far higher. Over 8 eV ε₁ often grazes zero, so the plasmon can be many eV wide, and another zero could have counted. Its energy hasn't been tested against measurement."], "values": {"unscreened_plasma_energy_of_free_electrons_eV": 5.38, "least_unscreened_plasma_energy_over_polarisations_eV": 4.66, "polarisation_of_plasmon_and_onset": "across c", "lowest_plasmon_eV": 11.18, "interband_onset_eV": null, "reflectance_percent": {"450 nm": 56, "550 nm": 59, "633 nm": 68, "650 nm": 70}, "permittivity_at_633_nm": {"ε1": -9.6, "ε2": 9.1}, "interband_ε2": {"0.5 eV": 41, "0.75 eV": 38, "1 eV": 23, "1.25 eV": 18, "1.5 eV": 17, "2 eV": 8.7, "3 eV": 7.2, "5 eV": 3.9}, "plasmonic_quality_−ε1/ε2_at_633_nm": 1.0, "colour_CIELAB": {"L*": 82, "a*": 3, "b*": 4, "C*": 5}, "sunlight_absorbed_by_an_opaque_piece_percent": 30, "daylight_through_a_10_nm_film_percent": 38, "width_of_hyperbolic_range_eV": 0.0, "absorption_of_a_small_sphere_in_water_um2_per_um3": {"400 to 700 nm": 27, "700 to 1350 nm": 4.8}, "mean_interband_ε2_from_800_to_2500_nm": 26}, "structure": {"cell": {"a": 3.668, "c": 19.007}, "sites": [["Ca", "1a", 0, 0, 0], ["Ca", "2g", 0, 0, 0.1909], ["Ca", "2g", 0, 0, 0.3801], ["Mg", "1d", 0.5, 0.5, 0.5], ["Ga", "2h", 0.5, 0.5, 0.0948], ["Ga", "2h", 0.5, 0.5, 0.2881]], "relaxed_in": "r²SCAN", "starting_structure": "a calculated one from the Alexandria database"}, "ground_state": {"method": "r²SCAN", "program": "dft", "energy_above_hull_meV_per_atom": 59, "magnetic_order": "none"}, "notes_on_the_results": {"notes": ["The free electrons' plasma energy is 5.38 eV (5.7 across c and 4.7 along c). The plasmon is given for light polarised across c, where the crystal conducts best. With the transitions between bands, the lowest plasmon lies at 11.18 eV, where that polarisation's ε₁ rises through zero and ε₂, with the free electrons' part, is 0.28.", "For light polarised across c, the ε₂ of the transitions between bands is already over 1 at 0.3 eV, the lowest energy that is looked at, so no onset is given. A clear window, in which it stays under 1 just above the plasmon, is looked for only where the plasmon lies under 5 eV.", "At 633 nm, depending on the polarisation, it reflects 71% across c and 63% along c, a contrast of 8 points.", "The absorption of a small sphere of it in water has no strong, clear peak between 0.5 and 5 eV, but rises to 103 μm² per μm³ by 5 eV. The sphere's plasmon needs ε₁ near −3.5 and a small ε₂."]}, "run_times": {"this_property": ["r²SCAN single point with independent-particle optics (10 atoms, 288 k-points, 156 bands, k·p interpolation between the k-points): 3.3 min on 4 vCPUs (Intel Xeon)."]}}